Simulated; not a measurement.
{"formula": "KCu2P2S6", "space_group": "C2/m", "property": "magnetic ground state among collinear orders", "method": {"name": "r²SCAN+rVV10", "program": "dft", "known_error": "On insulators without a U in our tests, it told rightly whether a magnet has a net moment or is an antiferromagnet in 124 of 135, missed measured ordered moments by 0.4 μB on average, and gave an order to 9 of 22 that really have none. Its competing phases and elements may have used any of our builds. Put on one zero, their energies agreed within 0.13 meV per atom in nine of ten, but about one magnetic run in fifty ended in another state."}, "notes": ["The moments are spins alone, and a site's is that within a sphere whose radius is about 0.4 of its atom's shortest bond.", "A label such as S1 counts that element's sites, in the structure's order."], "caution": "Some of these results are doubtful; see the notes after them.", "structure": {"cell": {"a": 8.102, "b": 9.561, "c": 7.772, "beta": 120.52}, "sites": [["K", "2a", 0, 0, 0], ["Cu", "4h", 0, 0.3114, 0.5], ["P", "4i", 0.1557, 0, 0.6183], ["S", "4i", 0.3028, 0, 0.4645], ["S", "8j", 0.1974, 0.1781, 0.7728]], "relaxed_in": "r²SCAN+rVV10", "starting_structure": "a calculated one from the Alexandria database"}, "values": {"magnetic_order": "antiferromagnetic", "kind_of_order_is_decided_in_this_method": true, "net_moment_μB_per_formula_unit": 0.0, "site_moments_μB": {"Cu": [0.19, -0.19], "S1": [0.06, -0.06]}, "list_of_orders": [{"order": "the ground state's order (spins opposed in all of the Cu–Cu pairs at 4.22 Å and none at 6.80 Å)", "energy_meV_per_magnetic_atom": -10.8}, {"order": "spins opposed in all of the Cu–Cu pairs at 4.22 Å and all at 6.80 Å", "energy_meV_per_magnetic_atom": -10.3}, {"order": "spins opposed in half of the Cu–Cu pairs at 4.22 Å and half at 6.80 Å", "energy_meV_per_magnetic_atom": -8.0}, {"order": "parallel spins", "energy_meV_per_magnetic_atom": 0}]}, "ground_state": {"method": "r²SCAN+rVV10", "program": "dft", "energy_above_hull_meV_per_atom": 73}, "notes_on_the_results": {"notes": ["By their coarse meshes of k-points, the list's energies can be several meV off.", "Spins are parallel out to 3.61 Å, and opposed in all of the Cu–Cu pairs at 4.22 Å and in none at 5.95 Å. DFT often gives a metal weak moments that the real one lacks, so this one's may not be real.", "This is the lowest state found from 16 collinear starts. The list's distances and energies, per Cu, are from rougher runs with fewer k-points, on the structure relaxed from parallel spins. With the full k-points, and relaxed only where that promised a gain, this state lies 10.8 meV per Cu below parallel spins. Relaxing this order promised next to no gain, so its structure is the one to which the parallel start relaxed. The list leaves out the state without moments, which lies at +2.5.", "In r²SCAN+rVV10, a gap as narrow as this crystal's is often half the real one, or less."]}}